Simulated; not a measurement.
{"formula": "C9H9BrCuN5", "space_group": "P-1", "property": "relaxed structure and formation energy", "method": {"name": "r²SCAN+rVV10", "program": "dft", "known_error": "On molecular and organic crystals with hydrogen in our tests, none with a Hubbard U, it put 14 formation energies 0.1 eV per atom below their measured enthalpies, and made volumes 5% too small, on average. Its competing phases and elements may have used any of our builds. Put on one zero, their energies agreed within 0.13 meV per atom in nine of ten, but about one magnetic run in fifty ended in another state."}, "notes": ["The hull is built from a list of measured and predicted phases of these elements, in the same method. Most of those were relaxed by a learned potential and then loosely by DFT, which in a few left the potential's cell as it was.", "In our tests the cohesive energies of 22 transition metals missed by 0.4 eV per atom on average, and a compound carries its elements' errors in proportion.", "The formation energy leaves out zero-point energy, which matters with so much hydrogen.", "An organic compound can lie far above the hull and still keep, since its bonds change only over high barriers.", "The groups are judged by their atoms' distances, and leave out bonds to metals.", "A label such as C1 counts that element's sites, in the structure's order.", "The formation energy is relative to fcc Cu, graphite, N₂ molecules, H₂ molecules and solid Br₂.", "Our list of phases has no other structure of this formula, so none was compared.", "r²SCAN binds monovalent Cu in halides too weakly against divalent Cu and the metal, by 0.3 to 0.5 eV for each Cu atom in our tests against measurement. So it makes the real CuCl, CuBr and CuI unstable, and halides with less Cu too stable.", "r²SCAN+rVV10 puts Cu's and Ag's filled d levels too high, so such a compound's gap is typically 0.6 to 1.1 eV too narrow, and can close."], "values": {"formation_energy_eV_per_atom": 0.025, "energy_above_hull_meV_per_atom": 279, "cohesive_energy_eV_per_atom": 4.77, "band_gap_eV": 2.5, "gap_is_direct": true, "least_direct_gap_eV": 2.5, "density_g_per_cm3": 2.1, "volume_Å3_per_atom": 10.48, "magnetic_order": "none", "covalent_groups_of_non_metals_per_formula_unit": {"C9H9N5": 1}, "dimensions_of_bonding": 1, "is_polar": false, "nearest_neighbours_Å": {"C–H": 1.08, "N–N": 1.31, "C–N": 1.33, "C–C": 1.38, "Cu–N": 1.96, "Cu–Br": 2.38}, "neighbours": {"Cu": "1 N at 1.96 Å, 2 C at 2.00 Å and 2 Br at 2.38 and 3.14 Å [3 more C at 2.84 to 2.90 Å]", "C1": "2 H at 1.09 Å (109° apart), 1 N at 1.46 Å and 1 C at 1.50 Å (N–C–C 113°)", "C2": "2 N at 1.33 and 1.35 Å and 1 C at 1.45 Å", "C3": "1 H at 1.09 Å, 2 C at 1.39 and 1.50 Å (C–C–C 123°) and 1 Cu at 2.00 Å", "C4 and C9": "1 H at 1.08 Å, 1 N at 1.34 Å and 1 C at 1.38 to 1.39 Å (N–C–C 122°)", "C5": "3 C (1 at 1.39, 1 at 1.40 and 1 at 1.45 Å)", "C6": "2 H at 1.09 Å (116° apart), 1 C at 1.39 Å and 1 Cu at 2.00 Å (C–C–Cu 70°)", "C7 and C8": "1 H at 1.08 Å and 2 C at 1.38 to 1.40 Å (C–C–C 119°)", "N1 and N4": "1 N at 1.31 to 1.32 Å and 1 C at 1.33 to 1.35 Å (N–N–C 102 to 106°)", "N2": "2 N at 1.31 and 1.32 Å (106° apart)", "N3": "2 N at 1.32 Å (114° apart) and 1 C at 1.46 Å", "N5": "2 C at 1.34 Å (119° apart) and 1 Cu at 1.96 Å", "H1, H2, H3, H4, H5, H6, H7, H8 and H9": "1 C at 1.08 to 1.09 Å", "Br": "2 Cu at 2.38 and 3.14 Å (90° apart)"}, "shortest_distances_of_other_pairs_Å": {"Cu–Cu": 3.95}, "lowest_mixture_of_other_formulas": [{"formula": "C3H6N6", "space_group": "P2_1/c", "share_of_atoms": 0.35, "formation_energy_eV_per_atom": -0.23}, {"formula": "C", "share_of_atoms": 0.29}, {"formula": "NH4Br", "space_group": "P-43m", "share_of_atoms": 0.24, "formation_energy_eV_per_atom": -0.6, "structure_is_from": "the Materials Project"}, {"formula": "NH3", "space_group": "P2_13", "share_of_atoms": 0.08, "formation_energy_eV_per_atom": -0.365, "structure_is_from": "the Materials Project"}, {"formula": "Cu", "share_of_atoms": 0.04}], "energy_above_that_mixture_meV_per_atom": 279}, "structure": {"cell": {"a": 7.378, "b": 7.63, "c": 9.673, "alpha": 82.15, "beta": 76.39, "gamma": 85.82}, "sites": [["Cu", "2i", 0.1655, 0.3309, 0.3854], ["C", "2i", 0.079, 0.1447, 0.6661], ["C", "2i", 0.171, 0.8127, 0.928], ["C", "2i", 0.1919, 0.1122, 0.5205], ["C", "2i", 0.1982, 0.5874, 0.1309], ["C", "2i", 0.2798, 0.7183, 0.0241], ["C", "2i", 0.3648, 0.1825, 0.4604], ["C", "2i", 0.4447, 0.327, 0.8834], ["C", "2i", 0.4634, 0.7601, 0.016], ["C", "2i", 0.4626, 0.548, 0.2218], ["N", "2i", 0.0123, 0.2109, 0.0601], ["N", "2i", 0.0644, 0.0949, 0.1576], ["N", "2i", 0.0856, 0.9939, 0.7758], ["N", "2i", 0.2357, 0.942, 0.8246], ["N", "2i", 0.287, 0.5049, 0.2287], ["H", "2i", 0.0687, 0.8313, 0.333], ["H", "2i", 0.0576, 0.5475, 0.1395], ["H", "2i", 0.1288, 0.2587, 0.701], ["H", "2i", 0.1529, 0, 0.4776], ["H", "2i", 0.3014, 0.2995, 0.8881], ["H", "2i", 0.4264, 0.2665, 0.5176], ["H", "2i", 0.4595, 0.1267, 0.3717], ["H", "2i", 0.4696, 0.5217, 0.6976], ["H", "2i", 0.4676, 0.1413, 0.0677], ["Br", "2i", 0.1611, 0.6174, 0.5912]], "relaxed_in": "r²SCAN+rVV10", "before_relaxation": {"source": "a measured one from the Crystallography Open Database", "space_group": "P-1", "cell": {"a": 7.446, "b": 7.798, "c": 9.94, "alpha": 80.15, "beta": 76.02, "gamma": 85.13}, "sites": [["Cu", "2i", 0.1635, 0.3392, 0.39], ["C", "2i", 0.082, 0.1435, 0.6669], ["C", "2i", 0.1752, 0.8133, 0.9276], ["C", "2i", 0.1968, 0.1148, 0.5261], ["C", "2i", 0.2039, 0.5909, 0.131], ["C", "2i", 0.2839, 0.7195, 0.0238], ["C", "2i", 0.3637, 0.1859, 0.4666], ["C", "2i", 0.4439, 0.3259, 0.8856], ["C", "2i", 0.4632, 0.7608, 0.0144], ["C", "2i", 0.4652, 0.5523, 0.2192], ["N", "2i", 0.0058, 0.2124, 0.0601], ["N", "2i", 0.0584, 0.0968, 0.1582], ["N", "2i", 0.0895, 0.9916, 0.7763], ["N", "2i", 0.2398, 0.9414, 0.8247], ["N", "2i", 0.2917, 0.5093, 0.2281], ["H", "2i", 0.0457, 0.8306, 0.3395], ["H", "2i", 0.0844, 0.5603, 0.1355], ["H", "2i", 0.1252, 0.2437, 0.6937], ["H", "2i", 0.1777, 0.006, 0.4956], ["H", "2i", 0.3223, 0.3015, 0.8901], ["H", "2i", 0.4217, 0.2348, 0.528], ["H", "2i", 0.4502, 0.1221, 0.401], ["H", "2i", 0.4736, 0.5029, 0.7128], ["H", "2i", 0.4787, 0.155, 0.0573], ["Br", "2i", 0.1613, 0.6168, 0.5875]]}}, "measured": ["Measured at an unlisted temperature: a = 7.446 Å, b = 7.798 Å, c = 9.940 Å, α = 80.15°, β = 76.02° and γ = 85.13° (source paper unknown; COD 2218385). The relaxed volume is 5.0% smaller. In the measured cell, the relaxed fractional coordinates put every atom but H within 0.09 Å of its measured place, and every H within 0.30 Å. A measured place of H is often rough, above all where it was found with X-rays, which hardly see H and put it too near the atom that it is bonded to."], "notes_on_the_results": {"notes": ["DFT reaches this structure both by itself and after a learned potential has taken the relaxation's first steps. No distortion of lower symmetry was looked for, except any that an order of spins or orbitals brings, so the crystal may be unstable against one.", "Through its 1 N and 2 Br, Cu shares an edge with 1 Cu. That count leaves out C.", "The strongest bonds, judged by their lengths, form chains, and the shortest contact between those is H–H at 2.19 Å. Between atoms other than H it is Cu–Br at 3.14 Å.", "No moments survive from a start with parallel spins.", "The band gap is direct, at Γ. The valence bands are as high at the zone-boundary point k = (0.5, 0, 0), to within 0.01 eV. Here k is in the reciprocal axes of the conventional cell."]}, "run_times": {"relaxation_and_ground_state": ["The learned potential PET-MAD, first guess at the structure, which DFT may not use (50 atoms): 37 s on 4 vCPUs (AMD EPYC).", "r²SCAN+rVV10 single point, 2 runs (50 atoms, 18 k-points, spin-polarised): 14 to 17 s each on 16 vCPUs (AMD EPYC).", "r²SCAN+rVV10 relaxation, 3 runs (50 atoms): from 28 s (18 k-points, 14 steps) to 32 s (18 k-points, 15 steps) on 16 vCPUs (AMD EPYC), summing to 90 s.", "r²SCAN+rVV10 single point with band energies, 2 runs (50 atoms, 18 k-points): 21 s (bands at 45 k-points) and 22 s (bands at 107 k-points) on 16 vCPUs (AMD EPYC).", "Together these used 46 vCPU-minutes."]}}